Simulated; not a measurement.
{"formula": "Sr2CuFeO3S", "space_group": "P4/nmm", "property": "vacancy", "of": {"defect": "S vacancy", "charge": 0}, "method": {"name": "r²SCAN supercell, relaxed in a fixed cell", "program": "dft", "known_error": "In 25 pure metals the vacancy's energy was 0.3 eV from the measured one on average and up to 1.1 eV off, and five vacancies other than O's in compounds with a gap were 0.2 to 1.1 eV too low; no alloy or metallic compound was checked, and of magnetic compounds only two oxides, whose O vacancies were 0.3 and 0.9 eV too high."}, "notes": ["It is in an antiferromagnetic supercell of 128 atoms that repeats every 11.0 Å.", "In the compound the chemical potential of S is at most its element's, and wherever it is lower, the vacancy costs less by as much.", "Only the neutral defect was calculated, though in a crystal with a gap a charged one may cost less.", "The remaining notes are on the crystal's structure and ground state.", "r²SCAN can choose the wrong magnetic order, or give one to a crystal that really has none."], "caution": "The crystal's structure or ground state is in some doubt; see the notes after the results.", "values": {"formation_energy_with_its_atom_put_in_its_element_eV": 3.19, "the_same_with_no_atom_moved_eV": 3.61, "element_as": "orthorhombic S₈ (space group Fddd)", "change_of_net_moment_muB": 0.0}, "structure": {"origin_choice": 2, "cell": {"a": 3.883, "c": 15.69}, "sites": [["Sr", "2c", 0.25, 0.25, 0.1842], ["Sr", "2c", 0.25, 0.25, 0.4118], ["Cu", "2a", 0.75, 0.25, 0], ["Fe", "2c", 0.25, 0.25, 0.6897], ["O", "2c", 0.25, 0.25, 0.5687], ["O", "4f", 0.75, 0.25, 0.2884], ["S", "2c", 0.25, 0.25, 0.9102]], "relaxed_in": "r²SCAN", "starting_structure": "a calculated one from the Materials Project"}, "ground_state": {"method": "r²SCAN", "program": "dft", "energy_above_hull_meV_per_atom": 0, "magnetic_order": "antiferromagnetic"}, "notes_on_the_results": {"notes": ["Relaxing moves the nearest atoms: 4 Cu by 0.23 Å inwards. The distances that shorten by 0.4 Å or more, to under 3.6 Å, are 2 Cu–Cu from 3.88 to 3.44 Å.", "The crystal's gap in r²SCAN is 0.99 eV, and the vacancy leaves no level deep in it, and no free electrons or holes. Its filled levels lie in the valence band or near it, so any electrons that it frees lie that low, which doesn't rule out a deep donor.", "A learned potential (PET-OMat) gave DFT its first guess, and found no other low minimum by pushing the atoms around this vacancy.", "The remaining notes are on the crystal's structure and ground state.", "Without a U, the gap in r²SCAN of a compound with moments on an open d shell can be several times too narrow."]}, "run_times": {"this_property": ["The learned potential PET-OMat, relaxations of a supercell with a vacancy (127 atoms, 1 defect position): 98 s on 16 vCPUs (AMD EPYC).", "r²SCAN relaxation in a fixed cell, 2 runs (8 k-points, spin-polarised, 4 steps): 86 s (128 atoms) and 2.4 min (127 atoms) on 16 vCPUs (AMD EPYC).", "r²SCAN single point, 2 runs (32 atoms, spin-polarised): 54 s (32 k-points) and 6.7 min (144 k-points) on 4 vCPUs.", "r²SCAN single point, 2 runs (127 atoms, spin-polarised): 1.9 min (8 k-points) and 6.2 min (36 k-points) on 16 vCPUs (AMD EPYC).", "Together these used 4.1 vCPU-hours.", "Its runs, timed or not, include those on the perfect crystal, but not any shared ones behind its element's energy."]}}